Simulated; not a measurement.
{"formula": "Rb3MgH5", "space_group": "I4/mcm", "property": "band gap", "method": {"name": "HSE06, without phonons or spin–orbit coupling, but for the values that name the coupling", "program": "dft"}, "notes": ["HSE06's band edges were sought on its k-mesh, at points where the ground state's bands lie at or near their edges, and where its own levels pointed to a narrower gap. So a place that symmetry doesn't fix is usually taken from those bands, and is only rough.", "Coordinates of k are in the reciprocal axes of the conventional cell."], "values": {"band_gap_eV": 4.04, "gap_type": "indirect", "valence_top_at": "Γ", "conduction_bottom_at": "near k = (0.33, 0, 0)", "least_direct_gap_eV": 4.1, "least_direct_gap_at": "Γ", "band_gap_with_spin_orbit_eV": 4.04}, "structure": {"cell": {"a": 7.886, "c": 12.295}, "sites": [["Rb", "4a", 0, 0, 0.25], ["Rb", "8h", 0.1795, 0.6795, 0], ["Mg", "4b", 0, 0.5, 0.25], ["H", "4c", 0, 0, 0], ["H", "16l", 0.1308, 0.6308, 0.3418]], "relaxed_in": "r²SCAN", "starting_structure": "a calculated one from the Materials Project"}, "ground_state": {"method": "r²SCAN", "program": "dft", "energy_above_hull_meV_per_atom": 15, "band_gap_eV": 3.46, "magnetic_order": "none"}, "notes_on_the_results": {"notes": ["At their nearest, the two edges' k-points lie 0.27 Å⁻¹ apart.", "Spin–orbit coupling doesn't change the gap in r²SCAN on this structure, and so is taken not to change HSE06's.", "The remaining notes are on the crystal's structure and ground state.", "The crystal's relaxation began in space group P4/ncc with 36 atoms in the primitive cell, and ended within 0.03 Å of the higher symmetry of space group I4/mcm."], "on_the_method": {"known_error": "In our tests on crystals other than halides to which it gave 4 to 6 eV, HSE06 missed 14 measured band gaps by 0.4 eV on average, nearly always too narrow, and 28 edges of absorption by as much, either way."}}, "run_times": {"this_property": ["HSE06 single point with band energies (18 atoms, 16 k-points, bands at 3 k-points): 14 s on 16 vCPUs (AMD EPYC).", "r²SCAN+SOC single point with band energies (18 atoms, 3×3×3 k-mesh, with a search for the band edges over many further k-points): 10 s on 16 vCPUs (AMD EPYC).", "Together these used 6.4 vCPU-minutes.", "Of these, the runs added for a study of the band edges with spin–orbit coupling (methods run: r²SCAN+SOC) used 2.7 vCPU-minutes.", "A calculation may also rest on runs that weren't added for it."]}}